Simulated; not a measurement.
{"series": "Adatoms on one layer of pseudomorphic Ni on Co(0001)", "what_changes": "the adatom", "about": "These values are gathered from the members' own records, and the series may have further members that aren't given here. A pair of members is compared in the methods that have both. The methods disagree on it if two put it in opposite orders, each by more than any stated margin, and it's otherwise too close to tell if one is within that margin. Signs are counted likewise. A percentage is null where the mean size is within the margin. Agreement between methods doesn't show that they're right.", "quantities": [{"quantity": "barrier for hopping, in the easiest direction, in eV", "methods_and_checks": ["Plane-wave PAW in the DFT code. Sites and paths were searched on a learned potential that was corrected to each member's first method, and were converged in every semilocal one, while any hybrid's values are single points. A barrier for hopping is the highest saddle on the lowest route that was found from the adatom's lowest site to a copy of it, less that site's energy. On flat faces, mostly of metals, r²SCAN+rVV10's barriers have a median error of 26% against 87 measurements, which misses our mark of 20%. No strained, capped, alloyed or partly covered metal was among them."], "members": [{"member": "Co", "RPBE": 0.1, "r²SCAN+rVV10": 0.047}, {"member": "Ni", "RPBE": 0.092, "r²SCAN+rVV10": 0.074}, {"member": "Cu", "RPBE": 0.057, "r²SCAN+rVV10": 0.061}, {"member": "Ru", "RPBE": 0.115, "r²SCAN+rVV10": 0.122}], "agreement": {"margin": 0.02, "r²SCAN+rVV10 against RPBE": {"on_each_member's_sign": {"agree": 4, "disagree": 0}, "on_each_pair's_order": {"agree": 2, "disagree": 0, "too_close_to_tell": 4}, "mean_difference": -0.015, "mean_absolute_difference_as_percent_of_the_mean_size": 22.5, "mean_absolute_difference_in_changes_between_members_as_percent_of_their_mean_size": 111.0}}}, {"quantity": "adsorption energy, in eV", "methods_and_checks": ["Plane-wave PAW in the DFT code. Sites and paths were searched on a learned potential that was corrected to each member's first method, and were converged in every semilocal one, while any hybrid's values are single points. An adsorption energy is from the clean slab and the free atom, and is negative where the atom binds. Against 26 measured adsorption energies of metal atoms, nearly all on metals, r²SCAN+rVV10's median error is 26% (0.53 eV; always guessing the measured median gives 15%), and it binds too strongly in 21. That misses our mark of 10%."], "members": [{"member": "Co", "RPBE": -2.965, "r²SCAN+rVV10": -3.493}, {"member": "Ni", "RPBE": -3.023, "r²SCAN+rVV10": -3.445}, {"member": "Cu", "RPBE": -2.48, "r²SCAN+rVV10": -3.245}, {"member": "Ru", "RPBE": -3.78, "r²SCAN+rVV10": -4.395}], "agreement": {"margin": 0.02, "r²SCAN+rVV10 against RPBE": {"on_each_member's_sign": {"agree": 4, "disagree": 0}, "on_each_pair's_order": {"agree": 5, "disagree": 1}, "mean_difference": -0.582, "mean_absolute_difference_as_percent_of_the_mean_size": 19.0, "mean_absolute_difference_in_changes_between_members_as_percent_of_their_mean_size": 28.2}}}]}